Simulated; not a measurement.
{"formula": "CsMn(PO4)2", "space_group": "C2/m", "property": "Bader charges", "method": {"name": "r²SCAN+U (U = 1.7 eV on Mn), with Bader's analysis of the density", "program": "our DFT code", "known_error": "In our tests on over 100 crystals, our DFT code's and VASP's mean charges of an element differed by 0.01 e in the median, and by about 0.3 e at most, in perchlorates, where our DFT code's match a calculation with all the electrons."}, "notes": ["Sites are numbered by element in the order of the structure's list, and are given only where an element's atoms differ by 0.05 e or more.", "A Bader charge is not an oxidation state: in a salt it's usually smaller, and in an alloy it also counts how the atoms share the space.", "Our own script averages the atoms' charges, and gives any maximum of the density on a bond between two like atoms of a non-metal or metalloid to those atoms.", "The remaining notes are on the crystal's structure and ground state.", "In our tests on oxides, the gap in r²SCAN with a U missed measured ones by 0.5 eV on average, and was about as often too wide as too narrow.", "r²SCAN+U can choose the wrong magnetic order, or give one to a crystal that really has none."], "caution": "The crystal's structure or ground state is in some doubt; see the notes after the results.", "structure": {"cell": {"a": 8.068, "b": 5.174, "c": 8.709, "beta": 95.31}, "sites": [["Cs", "2a", 0, 0, 0], ["Mn", "2c", 0, 0, 0.5], ["P", "4i", 0.3709, 0, 0.6695], ["O", "4i", 0.2298, 0, 0.5398], ["O", "4i", 0.3231, 0, 0.8324], ["O", "8j", 0.0165, 0.2594, 0.3486]], "relaxed_in": "r²SCAN+U (U = 1.7 eV on Mn)", "starting_structure": "a calculated one from the Alexandria database"}, "values": {"mean_charges_e": {"Cs": 0.93, "Mn": 2.15, "P": 3.88, "O": -1.35}, "charges_of_unlike_sites_e": {"O1": -1.39, "O2": -1.39, "O3": -1.32}, "mean_basin_volumes_Å3": {"Cs": 36.3, "Mn": 6.5, "P": 2.9, "O": 15.5}}, "ground_state": {"method": "r²SCAN+U", "program": "our DFT code", "energy_above_hull_meV_per_atom": 65, "magnetic_order": "antiferromagnetic", "kind_of_order_is_decided_in_this_method": false}, "notes_on_the_results": {"notes": ["The basins leave out 5% of the cell, where the density is under 0.001 electrons per bohr³.", "The remaining notes are on the crystal's structure and ground state.", "By learned potentials' estimate, a mixture with CsMnP₂O₇ (structure by analogy, space group P2_1/c), which is large and not calculated here, lies about 10 meV per atom below the lowest calculated mixture of competing phases. That is too little for an estimate to count, so the energy above the hull may be too low. The estimate rests on a structure that a learned potential relaxed, and DFT didn't.", "The magnetic order is undecided, since the lowest states are too close to rank with confidence."]}, "run_times": {"this_property": ["Our DFT code, r²SCAN+U single point with Bader charges (24 atoms, 240 k-points, spin-polarised): 70 s on 16 vCPUs (Intel Xeon)."]}}